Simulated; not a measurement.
{"formula": "NiPd2Te2", "space_group": "Ibam", "property": "dilute substitutional solute", "of": {"solute": "W"}, "method": {"name": "r²SCAN supercell, relaxed in a fixed cell and corrected for its strain", "program": "dft", "known_error": "In pure non-magnetic metals, plain r²SCAN missed 22 measured heats of solution by 0.13 eV on average and up to 0.5, 32 changes of volume by 0.6 Å³ and up to 3.8, with transition metals' the worst, and 18 bindings with a vacancy by 0.07 eV and up to 0.2, and all three heats at saturation were 0.3 to 0.7 eV too high; no compound was checked."}, "notes": ["One atom of W took the place of one of Pd or Ni or Te in a supercell of 50 atoms that repeats every 10.1 Å, and the atoms were relaxed in the fixed cell. Each of three unlike sites was calculated.", "The values leave out spin–orbit coupling."], "structure": {"cell": {"a": 6.36, "b": 11.462, "c": 5.123}, "sites": [["Ni", "4a", 0, 0, 0.25], ["Pd", "8j", 0.132, 0.3953, 0], ["Te", "8j", 0.2213, 0.1441, 0]], "relaxed_in": "r²SCAN", "starting_structure": "a calculated one from the Materials Project"}, "values": {"replaces": "Pd", "heat_of_solution_from_its_element_eV": 1.29, "chemical_potential_of_the_replaced_atom_for_that_heat_from_its_element_eV": -0.42, "heat_of_solution_at_saturation_eV": 1.5, "change_of_volume_Å3_per_solute_atom": 0.1}, "ground_state": {"method": "r²SCAN", "program": "dft", "energy_above_hull_meV_per_atom": 21, "magnetic_order": "none"}, "notes_on_the_results": {"notes": ["Its heat of solution on Pd is 1.29 eV, counted from bcc W (space group Im-3m). By these energies the host lies above a mixture of other phases, and so can't grow in equilibrium. The conditions that those would set stand in for its growth, and of them the one that favours the solute most is taken, with a chemical potential, counted from the element at 0 K, of −0.42 eV for Pd, in equilibrium with solid Ni₃Te₂ (structure by analogy), solid Pd₃Te₂ from OQMD and solid Ni₃Te₄ (structure by analogy). The heat would be 1.46 eV on Ni and 2.65 eV on Te, in the growth that favours each. So those differences needn't be site preferences. The W prefers the site of Pd to that of Ni by 0.17 eV where the host is grown poorest in Pd or Ni or Te. At saturation the heat on Pd is 1.50 eV, with chemical potentials, counted from the elements at 0 K, of −0.21 eV for W and −0.42 eV for Pd, in equilibrium with solid Ni₃Te₂ (structure by analogy), solid Pd₃Te₂ from OQMD, solid Ni₃Te₄ (structure by analogy) and solid WNi₄ from the Materials Project. That heat depends on how stable solid Ni₃Te₂, solid Pd₃Te₂ and solid Ni₃Te₄ really are, for which only a predicted structure was used. The higher the heat at saturation, the less dissolves. The host lies 21 meV per atom above its competing phases of other formulas, and is taken as level with them for the chemical potentials, which is a convention: setting them by the host and some of those phases could move a heat by many times that much.", "With the W on Pd, relaxing moves the nearest atoms: 5 Te by 0.03 to 0.20 Å inwards; 2 Ni by 0.02 Å outwards; 3 Pd by 0.06 Å outwards on average. The W ends 0.14 Å off the site, and as nearest neighbours has 5 Te at 2.67 to 2.82 Å, 2 Ni at 2.83 Å and 3 Pd at 2.94 to 3.20 Å. By the cell's stress and the host's bulk modulus, each atom of W would hardly change the crystal's volume, by 0.1 Å³. The W has next to no moment.", "On Ni the W would change the volume by +8.8 Å³, and has 2 Ni at 2.59 Å, 4 Te at 2.62 Å and 4 Pd at 2.94 Å. On Te it would change the volume by −2.9 Å³, and has 2 Ni at 2.40 Å and 5 Pd at 2.55 to 2.82 Å.", "No site between the atoms was calculated. Each cell was relaxed again after the W had been pushed 0.3 Å off its place, so that no symmetry could hold it. That gained no more than 0.02 eV. A lower form may still have been missed. Zero-point motion and the entropy of vibrations are left out."]}, "run_times": {"this_property": ["Choice of a supercell: 3 s on 16 vCPUs (AMD EPYC).", "r²SCAN single point, 9 runs: from 11 s (10 atoms, 750 k-points) to 11 min (50 atoms, 150 k-points) on 16 vCPUs, summing to 24 min.", "r²SCAN relaxation in a fixed cell, 9 runs (50 atoms, 18 k-points): from 25 s (4 steps) to 2.4 min (5 steps) on 16 vCPUs, summing to 12 min.", "Together these used 9.4 vCPU-hours.", "Its runs, timed or not, include those on the perfect crystal, but not any shared ones behind its elements' energies and its competing phases."]}}